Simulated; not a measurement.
{"formula": "KGd(CO3)F2", "space_group": "Fddd", "property": "Mössbauer parameters", "of": {"nucleus": "155Gd"}, "method": {"name": "r²SCAN", "program": "dft", "known_error": "In our tests its isomer shifts missed 17 measured ones by 0.02 mm/s on average, of a range of 0.7."}, "notes": ["The parameters are for atoms at rest. Velocities are for the γ ray of 86.5 keV. The coupling is eQVzz, for the ground level's tabulated quadrupole moment Q of +1270 mb (Stone, IAEA, INDC(NDS)-0833, 2021).", "The isomer shift is against a source in SmPd₃, from the density at the nucleus by a straight line that is fitted to the measured shifts of 17 sites. Thirteen of those sites are in closely related silicides, and none is in an oxide. In our tests on three metals, Vzz was 0.4 to 1.6 times the measured one.", "Spin–orbit coupling is left out, which can move the gradients at and beside Gd. In our tests it moved some heavy elements' by next to nothing, and Bi's in Bi₂Se₃ by over half.", "The gradients are those of the magnetic state, whose order, uneven filling of the orbitals or slight distortion can give a site a gradient or an asymmetry that the structure's symmetry forbids.", "Where the asymmetry is near 1, the signs and Vzz's axis say little.", "The remaining notes are on the crystal's structure and ground state.", "The gap in r²SCAN is typically 20 to 30% too narrow, by our tests.", "r²SCAN can choose the wrong magnetic order, or give one to a crystal that really has none."], "caution": "The crystal's structure or ground state is in some doubt; see the notes after the results.", "structure": {"origin_choice": 2, "cell": {"a": 6.992, "b": 11.133, "c": 21.879}, "sites": [["K", "16g", 0.125, 0.125, 0.0428], ["Gd", "16f", 0.125, 0.4423, 0.125], ["C", "16g", 0.125, 0.125, 0.503], ["O", "16g", 0.125, 0.125, 0.5625], ["O", "32h", 0.035, 0.3755, 0.0255], ["F", "32h", 0.0605, 0.0197, 0.8909]], "relaxed_in": "r²SCAN", "starting_structure": "a measured one from the Crystallography Open Database"}, "values": {"sites": {"Gd": {"isomer_shift_mm_per_s": 0.6, "quadrupole_coupling_mm_per_s": -4.46, "Vzz_1e21_V_per_m2": -10.1, "asymmetry": 0.95, "Vzz_axis": "at 20° to its shortest bond (to F)"}}}, "ground_state": {"method": "r²SCAN", "program": "dft", "energy_above_hull_meV_per_atom": 0, "magnetic_order": "ferromagnetic", "kind_of_order_is_decided_in_this_method": false}, "notes_on_the_results": {"notes": ["No hyperfine field is given, since in our tests at Eu and Gd its contact part was 3 to 8 times the whole measured field.", "The remaining notes are on the crystal's structure and ground state.", "The magnetic order is undecided, since the lowest states are too close to rank with confidence.", "The gap depends on the order: in r²SCAN and on the same k-points, another state, with opposed spins and no net moment, has a gap that is 0.11 eV wider."]}, "run_times": {"this_property": ["r²SCAN single point with electric field gradients (32 atoms, 96 k-points, spin-polarised): 62 s on 16 vCPUs (AMD EPYC)."]}}